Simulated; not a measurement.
{"formula": "Cu3SbS4", "space_group": "Pmn2_1", "property": "point defect", "of": {"defect": "N on S's site", "site": ["S", "2a", 0, 0.8324, 0.1145]}, "method": {"name": "HSE06 supercell at one k-point, with the atoms held where r²SCAN left them after a search in PBEsol, and corrected for its size", "program": "VASP 6.6.1, with our DFT code for the band gap and the permittivities, our DFT code for the step to the valence-band top, and pydefect 0.10.1 for the correction", "known_error": "Only two deep acceptors' levels were checked, which were 0.06 and 0.13 eV deeper than measured; those tests had no host whose gap r²SCAN closes. Any check of this hybrid's levels against measurement, here or in the notes, used r²SCAN's step from the supercell's highest filled level to the valence-band top. None was repeated with the hybrid's own step, which is used here. That step is calculated in our DFT code, and is taken to be the same in VASP."}, "notes": ["Only the nearest neighbours are listed, so longer bonds may be left out.", "The values leave out spin–orbit coupling.", "The remaining notes are on the crystal's structure and ground state.", "A real form can lie above another if it is made at high pressure or temperature. DFT can also misrank two forms, as r²SCAN puts rutile above anatase, and hcp Co above bcc.", "r²SCAN puts Cu's and Ag's filled d levels too high, so such a compound's gap is typically 0.6 to 1.1 eV too narrow, and can close."], "caution": "Some of these results are doubtful; see the notes after them.", "structure": {"cell": {"a": 7.551, "b": 6.544, "c": 6.266}, "sites": [["Cu", "2a", 0, 0.1664, 0], ["Cu", "4b", 0.2514, 0.3316, 0.499], ["Sb", "2a", 0, 0.8333, 0.5026], ["S", "2a", 0, 0.1802, 0.6356], ["S", "2a", 0, 0.8324, 0.1145], ["S", "4b", 0.2388, 0.3428, 0.1352]], "relaxed_in": "r²SCAN", "starting_structure": "a calculated one from the Materials Project"}, "values": {"host_band_gap_eV": 0.47, "stable_charges": [0, -1], "transition_levels": [{"charges": "0/-1", "above_valence_band_eV": null, "below_conduction_band_eV": null}]}, "ground_state": {"method": "r²SCAN", "program": "our DFT code", "energy_above_hull_meV_per_atom": 21, "magnetic_order": "none"}, "notes_on_the_results": {"notes": ["Charges from +1 to −1 were calculated, in a supercell of 64 atoms whose images lie 11.8 Å apart. There, at one mean-value k-point, away from Γ, VASP relaxed nine defect structures with PBEsol, and then, with r²SCAN, the best at each charge that the defect held. A relaxation stops, often at its first step in the second functional, once it is predicted to gain under 4 meV more in the first or 8 meV in the second, and that gain is counted. One that runs out of steps may have up to 50 meV left. The size correction (after Kumagai and Oba) uses a static permittivity of 19 to 26 by axis, from our DFT code's perturbation theory with r²SCAN. That functional gives this crystal next to no gap, so the permittivity is a rough one, from a coarse k-mesh that avoids the points of high symmetry. Of three sites it is on the one that is lowest at a charge of −1, by 0.02 and 0.08 eV in PBEsol. Its other charges were started only there, and on another site its levels may differ.", "VASP then ran HSE06 on two of the defect's structures and on the perfect cell, with the atoms held. Those are the states that were stable in r²SCAN or might become so, and the hybrid hasn't tested any other charge. The valence-band top is the perfect cell's highest level, moved by HSE06's own step from its k-point to the true top, and the gap of 0.5 eV is HSE06's by our DFT code. The step from the perfect cell's highest filled level to the valence-band top is 0.22 eV, by two HSE06 runs in our DFT code on r²SCAN's structures: the perfect supercell at its one k-point, and the crystal's own cell on a k-mesh. Having only one k-point shifts that level, usually downwards through the exact exchange, and counting the step from it cancels that error.", "A carrier is widely spread in the hybrid. In so small a cell its exchange with itself and the size correction then make its level too deep, so that isn't settled. In our tests such acceptors came out 0.15 to 0.35 eV deeper than measured.", "As the Fermi level rises through the gap, the defect's charge goes from 0 to −1. (0/−1) isn't settled, and came out 0.38 eV above the valence-band top and 0.10 eV below the conduction-band bottom. No positive state was found to be stable in the gap.", "Counting from the valence-band top, the study from r²SCAN's energies, in the same gap, has (0/−1) not settled.", "At a charge of −1, it has 3 Cu at 1.98 Å and 1 Sb at 2.00 Å, where S had 3 Cu at 2.29 Å and 1 Sb at 2.43 Å. At a charge of 0, with one unpaired electron and 46% of the atoms' spin on two Cu and one N, it has 1 Sb at 1.97 Å and 3 Cu at 1.98 Å, where S had 3 Cu at 2.29 Å and 1 Sb at 2.43 Å.", "At a charge of −1, HSE06 leaves a force of 1.0 eV/Å, net of any in the perfect cell, on an atom, so that state might gain up to some tenths of an eV by relaxing. At a charge of 0 a carrier has a wide orbital, which in so small a cell gains up to 0.11 eV too much by exchange with itself, so it may be bound that much less.", "Not every starting structure settled in the search for a distortion that traps a hole at a charge of −1, so a lower state at a charge of 0 may have been missed.", "The remaining notes are on the crystal's structure and ground state.", "Another structure of this formula, a measured one (COD 9011133) in space group I-42m, lies 7 meV per atom below the crystal."]}, "run_times": {"this_property": ["Our DFT code, r²SCAN single point (16 atoms, 36 k-points): 13 s on 4 vCPUs (AMD EPYC).", "Our DFT code, HSE06 single point with band energies, 2 runs (16 atoms, 54 k-points, bands at 4 k-points): 3.1 to 3.6 min each on 16 vCPUs (AMD EPYC).", "Our DFT code, HSE06 single point (16 atoms, 54 k-points): 1.7 min on 16 vCPUs (AMD EPYC).", "Our DFT code, r²SCAN single point with band energies (16 atoms, 64 k-points, bands at 4 k-points): 17 s on 4 vCPUs (AMD EPYC).", "Our DFT code, r²SCAN DFPT permittivity and Born charges with their ground state (16 atoms, 36 k-points): 4.6 min on 16 vCPUs (AMD EPYC).", "Our DFT code, r²SCAN DFPT Γ-point phonons with their ground state (16 atoms, 36 k-points): 47 min on 16 vCPUs (AMD EPYC).", "pydefect, finite-size charge corrections, 10 runs: 2 to 3 s each on 4 vCPUs (AMD EPYC), summing to 26 s.", "Our DFT code, HSE06 single point of the perfect supercell for the step to the valence-band top (64 atoms, 1 k-point): 38 s on 16 vCPUs (Intel Xeon).", "Our DFT code, HSE06 single point with band edges for the step to the valence-band top (16 atoms, 64 k-points): 19 s on 16 vCPUs (Intel Xeon).", "Its runs, timed or not, include those on the perfect crystal, and the semilocal search for the defect's structures."]}}